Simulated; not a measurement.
{"formula": "SiO2", "space_group": "C2/c", "property": "point defect", "of": {"defect": "F on O's site", "site": ["O", "8f", 0.1059, 0.1607, 0.9315]}, "method": {"name": "HSE06 supercell at one k-point, with the atoms held where r²SCAN left them after a search in PBEsol, and corrected for its size", "program": "VASP 6.6.1, with our DFT code for the band gap and the permittivities, and pydefect 0.10.1 for the correction", "known_error": "Twenty donors' levels were 0.13 eV from measured ones on average, but the eight deeper than 0.1 eV were 0.3 off and the worst 1.2."}, "notes": ["Only the nearest neighbours are listed, so longer bonds may be left out.", "The remaining notes are on the crystal's structure and ground state.", "The gap in r²SCAN is typically 20 to 30% too narrow, by our tests."], "caution": "Some of these results are doubtful; see the notes after them.", "structure": {"cell": {"a": 13.786, "b": 4.867, "c": 8.708, "beta": 128.84}, "sites": [["Si", "4e", 0, 0.0317, 0.25], ["Si", "8f", 0.1666, 0.2518, 0.1533], ["O", "8f", 0.0638, 0.2249, 0.1853], ["O", "8f", 0.1059, 0.1607, 0.9315], ["O", "8f", 0.2121, 0.4331, 0.6867]], "relaxed_in": "r²SCAN", "starting_structure": "a measured one from the Crystallography Open Database"}, "values": {"host_band_gap_eV": 7.77, "stable_charges": [1, -1], "transition_levels": [{"charges": "+1/-1", "above_valence_band_eV": 5.22, "below_conduction_band_eV": 2.55}]}, "ground_state": {"method": "r²SCAN", "program": "our DFT code", "energy_above_hull_meV_per_atom": 0, "magnetic_order": "none"}, "notes_on_the_results": {"notes": ["Charges from +1 to −1 were calculated, in a supercell of 72 atoms whose images lie 9.7 Å apart. There, at one mean-value k-point, away from Γ, VASP relaxed 13 defect structures with PBEsol, and then, with r²SCAN, the best at each charge that the defect held. A relaxation stops, often at its first step in the second functional, once it is predicted to gain under 4 meV more in the first or 8 meV in the second, and that gain is counted. One that runs out of steps may have up to 50 meV left. The size correction (after Kumagai and Oba) uses a static permittivity of 4.2 to 4.6 by axis. Of three sites it is on the one that is lowest at a charge of +1, by 0.03 and 0.04 eV in PBEsol. Its other charges were started only there, and on another site its levels may differ.", "VASP then ran HSE06 on three of the defect's structures and on the perfect cell, with the atoms held. Those are the states that were stable in r²SCAN or might become so, and the hybrid hasn't tested any other charge. The valence-band top is the perfect cell's highest level, moved by r²SCAN's step from its k-point to the true top, and the gap of 7.8 eV is HSE06's by our DFT code.", "As the Fermi level rises through the gap, the defect's charge goes from +1 to −1. (+1/−1) lies 5.22 eV above the valence-band top and 2.55 eV below the conduction-band bottom. It takes more than one electron at once (negative U), and there the charge 0 lies 0.14 eV higher.", "Counting from the valence-band top, the study from r²SCAN's energies, in the same gap, has (+1/−1) at 5.23 eV.", "At a charge of +1, it has 2 Si at 1.75 to 1.78 Å, where O had 2 Si at 1.61 Å. At a charge of −1, it has 1 Si at 1.71 Å, where O had 2 Si at 1.61 Å (of which 1 Si is now 2.77 Å away), and lies 1.5 Å off the site.", "HSE06 often makes so wide a gap too narrow, by a few tenths of an eV or, in the widest, by over 2 eV, so levels may lie further from one edge or both than is given, and one just inside the true gap may be missed.", "Another form of this crystal is 2 meV per atom lower, so this one may be unstable to a distortion that this supercell can't hold."]}, "run_times": {"this_property": ["Our DFT code, r²SCAN single point (18 atoms, 45 k-points): 8 s on 4 vCPUs (AMD EPYC).", "Our DFT code, HSE06 single point with band energies (18 atoms, 30 k-points, bands at 1 k-point): 49 s on 16 vCPUs (AMD EPYC).", "Our DFT code, r²SCAN single point with band energies (18 atoms, 108 k-points, bands at 4 k-points): 11 s on 4 vCPUs (AMD EPYC).", "Our DFT code, r²SCAN DFPT Γ-point phonons, permittivity and Born charges with their ground state (18 atoms, 45 k-points, further k-points of its own for the field's response): 22 s on 16 vCPUs (AMD EPYC).", "pydefect, finite-size charge corrections, 14 runs: 2 to 3 s each on 4 vCPUs (Intel Xeon), summing to 29 s.", "Its runs, timed or not, include those on the perfect crystal, and the semilocal search for the defect's structures."]}}